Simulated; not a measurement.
{"formula": "Al", "space_group": "Fm-3m", "property": "core-level binding energy in X-ray photoemission", "of": {"line": "Al 2p3/2"}, "method": {"name": "HSE06 without the valence electrons' spin–orbit coupling, with a core electron lifted to the Fermi level on one atom in a supercell of 27 atoms, and the valence electrons relaxed (ΔSCF)", "program": "dft", "known_error": "In our tests without moments, this calculation in HSE06 missed 25 measured lines of B to Ti by 0.45 eV on average, mostly on the low side."}, "notes": ["The energies are the calculation's own, with no measured line to set their scale. In the supercell, the DFT code's search for a lower state of the electrons was off. Satellites, vibrations and surfaces are left out."], "caution": "The crystal's structure or ground state is in some doubt; see the notes after the results.", "structure": {"cell": {"a": 3.993}, "sites": [["Al", "4a", 0, 0, 0]], "relaxed_in": "r²SCAN", "starting_structure": "a measured one from the Crystallography Open Database"}, "values": {"binding_energy_from_the_fermi_level_eV": 72.85, "counted_from": "the Fermi level"}, "ground_state": {"method": "r²SCAN", "program": "dft", "energy_above_hull_meV_per_atom": 0, "magnetic_order": "none"}, "notes_on_the_results": {"notes": ["The same calculation in plain r²SCAN gives 74.36 eV. Part of that difference is the core's own, and alike in all of the element's crystals.", "The energies include +0.14 eV, by which a finer search of the k-points moves their zero in the ground state's own functional.", "The remaining notes are on the crystal's structure and ground state.", "Learned potentials relaxed some other structures of this formula and put them higher, and DFT didn't calculate them, so one may still be lower."]}, "run_times": {"this_property": ["HSE06 single point (1 atom, 12×12×12 k-mesh): 7 s on 16 vCPUs (AMD EPYC).", "HSE06 ΔSCF core-level binding energy from a ground state and a spin-polarised core-hole run (27 atoms, 4×4×4 k-mesh): 2.2 min on 16 vCPUs (AMD EPYC).", "r²SCAN single point (1 atom, 12×12×12 k-mesh): 5 s on 4 vCPUs (AMD EPYC).", "r²SCAN ΔSCF core-level binding energy from a ground state and a spin-polarised core-hole run (27 atoms, 4×4×4 k-mesh): 10 s on 16 vCPUs (AMD EPYC).", "Together these used 40 vCPU-minutes."]}}